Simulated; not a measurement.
{"material": "amorphous Sb₁₅Ge₉S₄₄Te₃₂", "nominal_atomic_percent": {"Ge": 9.0, "S": 44.0, "Sb": 15.0, "Te": 32.0}, "how_its_cells_were_made": "A learned potential (a NEP) cooled 6 melts of about 100 atoms (starting temperature 1200 K) at 0.7 K/ps, under 0.3 GPa, and another, PET-MAD, annealed them. VASP, in r²SCAN+rVV10 without spin, then relaxed each glass's atoms and volume at 0 K. The melts were cooled under a load, which was chosen to bring six trial glasses near their measured densities. So fast a quench leaves more disorder than a real glass has, and the composition may really crystallise or unmix.", "cell": "Number 4 of 6. One cell's values scatter about the glass's.", "atoms_in_the_cell": {"Ge": 9, "S": 45, "Sb": 16, "Te": 33}, "structure": {"method": "A learned potential's quench, last relaxed in r²SCAN+rVV10 by our DFT code.", "cubic_cell_side_angstrom": 14.66, "positions_angstrom": {"Ge": [[14.36, 3.42, 13.82], [11.13, 3.66, 3.98], [2.01, 1.02, 12.96], [4.12, 13.15, 8.99], [12.66, 4.87, 11.24], [1.57, 8.83, 9.4], [13.31, 2.97, 6.54], [4.13, 11.4, 1.2], [14.36, 5.73, 8.35]], "S": [[10.62, 5.31, 10.4], [0.14, 9.99, 8.13], [8.24, 8.0, 10.13], [0.94, 13.77, 5.08], [1.45, 3.16, 12.53], [1.83, 2.63, 4.39], [1.95, 13.03, 8.41], [12.78, 2.24, 4.51], [0.14, 4.65, 6.44], [12.42, 3.19, 12.71], [1.13, 9.25, 11.53], [14.14, 4.08, 9.82], [11.47, 3.48, 7.68], [3.5, 9.57, 8.59], [8.1, 12.53, 3.3], [5.51, 9.74, 1.76], [13.27, 6.87, 11.92], [11.57, 5.73, 4.73], [3.16, 7.81, 14.22], [12.71, 7.18, 7.97], [2.41, 0.29, 10.92], [1.67, 6.67, 8.79], [4.6, 12.34, 11.0], [9.15, 3.13, 4.89], [5.64, 12.89, 0.48], [8.12, 12.57, 10.03], [14.41, 2.1, 1.0], [4.93, 0.54, 8.71], [2.42, 4.14, 1.45], [6.78, 10.09, 12.62], [4.7, 7.32, 10.93], [4.6, 0.31, 4.89], [13.97, 11.61, 2.93], [0.3, 14.41, 13.57], [2.43, 11.16, 14.45], [12.95, 11.48, 12.29], [14.43, 1.41, 7.61], [14.35, 5.46, 0.04], [5.2, 12.11, 7.33], [10.8, 0.13, 8.21], [3.22, 11.92, 3.18], [11.22, 13.27, 5.21], [13.33, 14.55, 10.53], [3.73, 0.93, 14.3], [9.78, 7.27, 13.12]], "Sb": [[6.14, 14.44, 6.7], [2.13, 10.96, 7.01], [2.82, 1.83, 2.09], [10.49, 11.96, 3.28], [0.57, 13.25, 11.37], [1.26, 13.29, 2.74], [6.88, 7.63, 12.2], [3.35, 9.65, 12.63], [0.02, 4.28, 2.19], [9.78, 12.82, 7.19], [6.38, 10.78, 10.26], [7.38, 11.3, 1.14], [13.12, 13.97, 8.19], [10.82, 5.75, 7.11], [2.41, 0.92, 6.03], [11.08, 7.68, 11.01]], "Te": [[7.59, 14.41, 11.63], [7.95, 5.52, 0.91], [6.87, 7.39, 8.12], [14.09, 8.64, 0.29], [6.52, 3.27, 7.19], [11.23, 3.81, 1.45], [10.51, 9.23, 14.36], [5.41, 2.9, 3.02], [6.36, 2.34, 13.38], [14.53, 8.05, 4.53], [4.89, 3.26, 11.12], [1.37, 8.4, 2.33], [13.73, 10.7, 5.13], [13.13, 11.38, 0.04], [11.29, 10.83, 8.51], [3.74, 5.93, 12.65], [5.25, 7.44, 5.28], [10.07, 9.34, 5.79], [10.61, 11.72, 11.32], [11.73, 8.01, 1.86], [7.44, 1.5, 1.67], [3.57, 5.27, 4.88], [8.91, 8.36, 3.3], [9.22, 13.34, 13.6], [5.32, 5.17, 1.27], [10.47, 1.13, 0.26], [8.75, 0.92, 4.03], [7.13, 4.15, 9.8], [7.56, 9.75, 6.86], [7.66, 6.22, 4.47], [3.88, 4.06, 7.34], [11.95, 14.06, 1.77], [8.44, 4.12, 13.1]]}}, "density": {"method": "The volume that VASP's r²SCAN+rVV10 gave after the learned potential's quench.", "known_error": "It was about 4% under the measured density in 32 chalcogenide glasses and films.", "g_per_cm3": 4.35}, "thermal_conductivity": {"method": "Calculated by the harmonic theory of Allen and Feldman, in r²SCAN+rVV10 without spin, by our plane-wave PAW DFT code. That relaxed the cell's atoms again at its volume, to 0.003 eV/Å, and found its force constants by perturbation theory, at 300 eV and Γ. They were interpolated to 4×4×4 wavevectors, with the long-ranged forces of the Born charges. A mode's diffusivity sums its couplings to the others by the heat flux, and we gave that sum's delta function a Gaussian's standard deviation of 0.4 meV, which is four spacings of the lower half of the modes. The modes have Bose–Einstein statistics, and the structure is frozen at every temperature. Anharmonicity, the long free paths of sound waves, any electrons' heat and a film's interfaces are left out.", "known_error": "It usually reads low, and it failed its check on changes. For about 35 chalcogenide glasses and films at room temperature, it gave a median of about 0.75 of the measured value, and 0.6 to 1.15 for eight in ten. Most bulk selenides read about 0.7, as did Ge₂Sb₂Te₅, the best-measured film, while one laboratory's films and two Te-rich glasses mostly read high. It followed the changes among bulk Ge–Ga–Se glasses, but among like tellurides it did worse than assuming none. Other temperatures are unchecked, and many such glasses soften or crystallise below 600 K.", "at_300_k_w_per_m_k": 0.153, "along_x_y_and_z_at_300_k_w_per_m_k": [0.141, 0.145, 0.173], "by_temperature_w_per_m_k": {"100 K": 0.136, "150 K": 0.145, "200 K": 0.149, "250 K": 0.151, "300 K": 0.153, "400 K": 0.154, "500 K": 0.155, "600 K": 0.156}}, "dielectric_response": {"method": "Perturbation theory in r²SCAN+rVV10 by our DFT code, on one shifted k-point, with the ions' part from the harmonic modes at Γ. One soft mode can dominate that part in a cell.", "known_error": "These weren't checked against measurements, and defect levels in a quenched cell's gap can inflate them. In 99 chalcogenide cells the electronic constant was a median 6% above that of a method in VASP, and the static one 9%. In this cell, the program warned that the k-points may be too few for this response.", "electronic_dielectric_constant": 9.92, "static_dielectric_constant": 25.2, "mean_born_charges_e": {"Ge": 2.91, "S": -1.88, "Sb": 3.11, "Te": 0.27}}, "run_times": ["r²SCAN+rVV10 relaxation, perturbation theory with a field and Allen–Feldman sums in our DFT code (103 atoms): 810 s on 16 vCPUs (AMD EPYC)."]}